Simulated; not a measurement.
{"subject": "A step of wet etching: the Zr–N bond of Zr(OH)₃–NH₂, attacked in water by OH⁻, with 3 further water molecules", "context": "The cluster is a free molecule that stands for one site of the oxidised surface of a nitride of Zr, with no lattice to hold it. A metal starts with at most four neighbours here, fewer than it has in many solids, and so may react far more easily than its film. Its levels include its uptake of water, which is taken to be fast, so they aren't like for like with a nonmetal's. It can take up only the case's own few waters, which it shares with any second metal, so it may still have too few. The etchant is met in TMAH, KOH and ammonia baths. Clusters and etchants are crossed systematically, so this needn't be a workable etch, and one step's rate isn't a film's etch rate.", "cluster_smiles": "[OH][Zr:1]([OH])([OH])[NH2:2]", "etchant_smiles": "[OH-:3]", "numbered_atoms": "1 is the centre, 2 leaves it, and 3 or an atom like it attacks. Protons on N, O, S and halogens are free to move, so the names are of the starting forms.", "total_charge": -1, "method": {"search": "A learned potential (OrbMol-v2), with a correction for the solvent that we fitted to DFT, searched at random for the complexes, intermediates and saddles, with protons passing directly or by way of the other molecules. It kept only paths on which the named etchant breaks the named bond, though a water may bind the centre too, and which leave the cluster's other bonds whole. So an attack by another of the molecules, on another bond or on a capping group may be faster. Most of that search ran on a quicker network that we taught to copy the potential, which then refined the lowest. A second search tried more of the waters on each metal, and other ways of sharing them and their protons, at the minima and saddles of the likelier paths, and a third did so again at those that then seemed to decide the barrier. DFT converged those that seemed clearly lower, and ωB97M-V chose among them. B3LYP-D4 binds each of a metal's ligands about 10 kJ/mol more weakly than ωB97M-V. That, and its liking for H₃O⁺, were then allowed for in choosing those forms, the paths and the side wells. All structures are closed shells, so no path by way of radicals, or of the solid's own electrons and holes, was searched.", "structures_and_vibrations": "B3LYP-D4 in PySCF, in a C-PCM continuum of water with SMD's radii (but at least 2 Å for metals), then converged the lowest candidates, followed each saddle downhill to both its ends by relaxations in short steps, and gave the vibrations, by differences of its forces. Its basis is def2-SVP on H to F, and def2-TZVP on heavier atoms without the main groups' f functions, with diffuse functions on N, chalcogens and halogens. Every structure, vibration and energy here is from DFT or beyond. ", "energies": "Final energies are single points by PySCF, in the def2-TZVPD basis with density fitting, in SMD's continuum of water at 25 °C, with SMD18's radii for Br and I and at least 2 Å for each metal. Elements past Kr have def2's scalar-relativistic core potentials, and there is no other relativity, no spin–orbit coupling and no counterpoise correction. The second continuum is C-PCM, with 1.2 times the van der Waals radii (1.32 Å for H, and at least 2.4 Å for metals) and no surface tensions. The values in a vacuum are on the same structures. There most ions with two or more negative charges don't bind their last electrons, which only the basis holds in. CCSD(T) is a composite estimate of its basis limit in a vacuum, with ωB97M-V's solvation energy added: Hartree–Fock in quadruple zeta, MP2's correlation extrapolated from triple and quadruple zeta (both by PySCF), and Psi4's DLPNO-CCSD(T) less its local MP2 in triple zeta, with its normal cut-offs, but for a tight one on pairs and looser ones on triples. The bases are jun-cc-pV(n+d)Z for H, B to F and Al to Cl, cc-pwCVnZ for the d block, and aug-cc-pwCVnZ less its highest diffuse shell for the heavier p block, with core potentials from Cu on. The d block's outer cores and the heavier p block's d shells are correlated, and other cores are frozen. On 14 small reactions of ours, the local approximation was 0.014 eV (0.6% of their mean size) from canonical CCSD(T) on average, and at most 0.04 eV (3%), and bound every complex a little too weakly.", "charges_and_bond_orders": "Charges, Wiberg's bond orders (both in intrinsic atomic orbitals) and frontier levels are ωB97M-V's in SMD. Atoms are numbered by their lines in that point's own structure, and angles are in degrees.", "free_energies": "A free energy adds to each method's energy the zero-point and thermal terms of a rigid rotor and harmonic oscillator, with Grimme's free-rotor entropy for soft modes, at 1 mol/L. Each state is the lowest arrangement that was found for it, with no symmetry number or entropy of conformers, so values are for one bond. Changes of conformer and of hydrogen bonds, the moves of protons away from an intermediate's centre or within the reactants' and products' complexes, and a metal's uptake of water are all taken to be fast.", "barriers_and_rates": "The barrier is the largest rise in free energy along the path, from the separate reactants, their complex, or any intermediate that is reached before that rise's top. B3LYP-D4, with estimated thermal terms, judges which minima off the path are so reached. But where such a minimum seemed deep enough to raise the barrier, and its way in lay within about 30 kJ/mol of that top, ωB97M-V at 25 °C settles it for all methods. Every method's barrier is along the path that is lowest by ωB97M-V, which needn't be its own lowest. Rates are Eyring's, with no tunnelling or recrossing. The continuum is that of pure water at 25 °C at every temperature, which is a rough stand-in for a hot or concentrated bath, and its own entropy is counted in the energy. Bringing molecules together costs a gas's entropy here, so a barrier from the separate reactants probably grows too fast with temperature, by roughly 15 kJ/mol in 100 K, and these rates give no reliable activation energy."}, "known_errors": "These calculations missed their check against measurements, in every method. On 31 measured rates of molecules in water, ωB97M-V's barriers are 13 kJ/mol (17%) off on average, which is over a hundredfold in rate. It orders 49 of 53 clearly different pairs of molecules' rates rightly, but its differences are about as far off as the measured ones are large. Against 19 etch rates of Si, Ge and their compounds, each taken as one site's barrier, it's 27 kJ/mol (30%) off, and orders only 16 of 21 clear pairs rightly, so it doesn't predict selectivities. Its 22 activation energies are 30 kJ/mol (51%) too low on average. No molecule tested an oxidation, fluoride's attack on Si, or any bond of Si or Ge but Si–O, and nothing tested HfO₂, ZrO₂, a low-k film or any III–V compound but AlN. For metals, ωB97M-V's barriers are 15 kJ/mol (29%) too low on average for eight exchanges on dissolved Al and Ga. Against nine etch rates of metals' oxides they are 44 (54%) too low, and order only 8 of 14 clear pairs rightly. Water's own path also runs in such a bath, so a barrier above water's doesn't mean that this etchant slows the step. In our own tests, three new searches in place of the one, with an earlier and less thorough way of following them up, moved 102 barriers by 4 kJ/mol (6%) on average, 13 of them by over 10, and by at most 26. Converging and vibrating the structures again in a triple-zeta basis on every atom moved 21 smaller cases' barriers by 1.2 kJ/mol (1.4%) on average, and by at most 4. The forces leave out the grid's response. Adding it, on a finer grid, moved 34 structures' free energies by 0.3 kJ/mol on average (0.4% of a typical barrier), and by at most 3.", "separate_reactants": {"about": "The zero of every level is the cluster alone at 1 mol/L, and the etchant together with its waters at 1 mol/L, each in the continuum. The cluster's form has NH₃(Zr) and O(Zr) in place of the named form's NH₂(Zr) and OH(Zr), since none was found that is clearly lower by ωB97M-V. Its metal has taken up no more water there, so the other levels include any that it then binds.", "cluster": {"centre": "Zr2", "centre's_charge": 1.72, "centre's_neighbours": [{"atoms": "Zr2–N1", "group": "NH₃, which leaves", "length_ang": 2.323, "bond_order": 0.39, "charge": -0.81, "hydrogen_bonds_accepted": 0}, {"atoms": "Zr2–O3", "group": "OH", "length_ang": 2.021, "bond_order": 0.81, "charge": -0.9, "hydrogen_bonds_accepted": 0, "angle_from_the_leaving_atom": 111}, {"atoms": "Zr2–O4", "group": "O", "length_ang": 1.826, "bond_order": 1.63, "charge": -0.95, "hydrogen_bonds_accepted": 0, "angle_from_the_leaving_atom": 104}, {"atoms": "Zr2–O5", "group": "OH", "length_ang": 2.02, "bond_order": 0.81, "charge": -0.9, "hydrogen_bonds_accepted": 0, "angle_from_the_leaving_atom": 111}], "highest_filled_eV": -10.44, "lowest_empty_eV": 0.612}, "etchant_with_its_waters": {"molecules": "OH⁻ + 3 H₂O", "highest_filled_eV": -9.85}}, "mechanism": "hydrolysis, in which the metal's uptake of water isn't counted as a step of its own", "lowest_path_found": [{"point": "the reactants' complex", "molecules": "ZrH₈NO₅⁻ + 2 H₂O", "free_energy_at_25_C_kJ_per_mol": {"ωB97M-V": -127.9, "PBE0-D3(BJ)": -104.3, "r²SCAN-D4": -117.3, "LC-ωPBE-D3(BJ)": -119.8, "CCSD(T)": -111.4, "ωB97M-V in C-PCM": -161.3}, "energy_without_thermal_terms_by_ωB97M-V_kJ_per_mol": -189.4, "centre": "Zr2", "centre's_charge": 1.66, "centre's_neighbours": [{"atoms": "Zr2–N5", "group": "NH₃, which leaves", "length_ang": 2.441, "bond_order": 0.29, "charge": -0.8, "hydrogen_bonds_accepted": 0}, {"atoms": "Zr2–O1", "group": "OH", "length_ang": 2.077, "bond_order": 0.7, "charge": -0.94, "hydrogen_bonds_accepted": 0, "angle_from_the_leaving_atom": 86}, {"atoms": "Zr2–O3", "group": "OH", "length_ang": 2.131, "bond_order": 0.57, "charge": -0.9, "hydrogen_bonds_accepted": 1, "angle_from_the_leaving_atom": 83}, {"atoms": "Zr2–O4", "group": "OH", "length_ang": 2.07, "bond_order": 0.71, "charge": -0.93, "hydrogen_bonds_accepted": 0, "angle_from_the_leaving_atom": 87}, {"atoms": "Zr2–O7", "group": "OH", "length_ang": 2.078, "bond_order": 0.68, "charge": -0.88, "hydrogen_bonds_accepted": 1, "angle_from_the_leaving_atom": 176}, {"atoms": "Zr2–O8", "group": "OH", "length_ang": 2.057, "bond_order": 0.75, "charge": -0.91, "hydrogen_bonds_accepted": 0, "angle_from_the_leaving_atom": 81}]}, {"point": "saddle 1", "what": "Between the two ends of its descents, Zr2–N5 breaks.", "unstable_mode_per_cm": "109i", "that_mode_mostly_changes": ["Zr2–N5"], "free_energy_at_25_C_kJ_per_mol": {"ωB97M-V": -88.0, "PBE0-D3(BJ)": -67.4, "r²SCAN-D4": -81.4, "LC-ωPBE-D3(BJ)": -77.8, "CCSD(T)": -67.4, "ωB97M-V in C-PCM": -117.7}, "energy_without_thermal_terms_by_ωB97M-V_kJ_per_mol": -155.6, "centre": "Zr2", "centre's_charge": 1.7, "centre's_neighbours": [{"atoms": "Zr2–N5", "group": "NH₃, which leaves", "length_ang": 3.063, "bond_order": 0.09, "charge": -0.85, "hydrogen_bonds_accepted": 1}, {"atoms": "Zr2–O1", "group": "OH", "length_ang": 2.02, "bond_order": 0.83, "charge": -0.88, "hydrogen_bonds_accepted": 0, "angle_from_the_leaving_atom": 168}, {"atoms": "Zr2–O3", "group": "OH", "length_ang": 2.1, "bond_order": 0.62, "charge": -0.9, "hydrogen_bonds_accepted": 1, "angle_from_the_leaving_atom": 74}, {"atoms": "Zr2–O4", "group": "OH", "length_ang": 2.033, "bond_order": 0.78, "charge": -0.9, "hydrogen_bonds_accepted": 0, "angle_from_the_leaving_atom": 74}, {"atoms": "Zr2–O7", "group": "OH", "length_ang": 2.103, "bond_order": 0.63, "charge": -0.9, "hydrogen_bonds_accepted": 1, "angle_from_the_leaving_atom": 98}, {"atoms": "Zr2–O9", "group": "OH", "length_ang": 2.068, "bond_order": 0.7, "charge": -0.92, "hydrogen_bonds_accepted": 0, "angle_from_the_leaving_atom": 72}]}, {"point": "the products' complex", "molecules": "ZrH₇O₆⁻ + NH₃ + H₂O", "free_energy_at_25_C_kJ_per_mol": {"ωB97M-V": -116.3, "PBE0-D3(BJ)": -92.3, "r²SCAN-D4": -108.7, "LC-ωPBE-D3(BJ)": -106.3, "CCSD(T)": -97.9, "ωB97M-V in C-PCM": -148.6}, "energy_without_thermal_terms_by_ωB97M-V_kJ_per_mol": -177.4, "centre": "Zr2", "centre's_charge": 1.67, "centre's_neighbours": [{"atoms": "Zr2–N5", "group": "NH₃, which leaves", "length_ang": 4.229, "bond_order": 0, "charge": -0.82, "hydrogen_bonds_accepted": 1}, {"atoms": "Zr2–O1", "group": "OH", "length_ang": 2.055, "bond_order": 0.75, "charge": -0.92, "hydrogen_bonds_accepted": 0}, {"atoms": "Zr2–O3", "group": "OH", "length_ang": 2.061, "bond_order": 0.73, "charge": -0.92, "hydrogen_bonds_accepted": 0}, {"atoms": "Zr2–O4", "group": "OH", "length_ang": 2.08, "bond_order": 0.69, "charge": -0.95, "hydrogen_bonds_accepted": 0}, {"atoms": "Zr2–O6", "group": "OH₂", "length_ang": 2.348, "bond_order": 0.29, "charge": -0.77, "hydrogen_bonds_accepted": 0}, {"atoms": "Zr2–O7", "group": "OH", "length_ang": 2.149, "bond_order": 0.55, "charge": -0.92, "hydrogen_bonds_accepted": 1}, {"atoms": "Zr2–O8", "group": "OH", "length_ang": 2.076, "bond_order": 0.7, "charge": -0.94, "hydrogen_bonds_accepted": 0}]}], "barrier": {"at_25_C_kJ_per_mol": {"ωB97M-V": 39.9, "PBE0-D3(BJ)": 36.9, "r²SCAN-D4": 35.8, "LC-ωPBE-D3(BJ)": 42.0, "CCSD(T)": 44.0, "ωB97M-V in C-PCM": 43.6}, "range_over_the_methods_kJ_per_mol": 8.2, "that_range_as_percent_of_ωB97M-V's_barrier": 21, "by_ωB97M-V_it_runs": "from the reactants' complex to saddle 1", "its_parts_by_ωB97M-V_kJ_per_mol": {"energy_in_a_vacuum": -8.5, "the_continuum": 42.3, "zero_point_energy": 2.2, "thermal_enthalpy": -3.3, "minus_T_times_entropy": 7.3}, "the_same_rise_by_the_structures'_B3LYP-D4_kJ_per_mol": 42.5}, "rates": [{"celsius": 25, "barrier_by_ωB97M-V_kJ_per_mol": 39.9, "log10_of_the_rate_per_second_with_1_mol_per_L_of_etchant": {"ωB97M-V": 5.8, "PBE0-D3(BJ)": 6.3, "r²SCAN-D4": 6.5, "LC-ωPBE-D3(BJ)": 5.4, "CCSD(T)": 5.1, "ωB97M-V in C-PCM": 5.2}}, {"celsius": 80, "barrier_by_ωB97M-V_kJ_per_mol": 41.0, "log10_of_the_rate_per_second_with_1_mol_per_L_of_etchant": {"ωB97M-V": 6.8, "PBE0-D3(BJ)": 7.3, "r²SCAN-D4": 7.4, "LC-ωPBE-D3(BJ)": 6.5, "CCSD(T)": 6.2, "ωB97M-V in C-PCM": 6.3}}], "net_reaction": {"about": "That bond's reaction with the neutral reagent, between separate molecules in the continuum with no explicit water, each at 1 mol/L but for water, which is pure. The form of [NH2][Zr]([OH])([OH])[OH] that is used has NH₃(Zr) and O(Zr) in place of the named form's NH₂(Zr) and OH(Zr), since none was found that is clearly lower by ωB97M-V. Against eight measured equilibria, ωB97M-V's net reactions are 28 kJ/mol (109%) too favourable for the four in which HF replaces a borate's OH, and 6 (47%) off on average for the rest.", "smiles": "O + [NH2][Zr]([OH])([OH])[OH] >> N + [OH][Zr]([OH])([OH])[OH]", "free_energy_at_25_C_kJ_per_mol": {"ωB97M-V": -66.4, "PBE0-D3(BJ)": -60.2, "r²SCAN-D4": -62.1, "LC-ωPBE-D3(BJ)": -64.4, "CCSD(T)": -44.3, "ωB97M-V in C-PCM": -80.5}, "energy_without_thermal_terms_by_ωB97M-V_kJ_per_mol": -38.8}, "starts_in_the_search": 9784, "series": ["M(OH)₃–NH₂, in which what changes is the element M", "Zr(OH)₃–NH₂ with each etchant"], "structures_ang": {"the separate cluster": ["N -1.681 -0.225 0.005", "Zr 0.607 0.172 0.065", "O 1.585 -1.410 0.855", "O 0.767 1.619 1.166", "O 1.312 0.626 -1.773", "H -2.062 -0.425 0.936", "H -2.203 0.583 -0.354", "H 1.989 -1.422 1.735", "H -1.929 -1.023 -0.591", "H 1.614 1.505 -2.043"], "the reactants' complex": ["O 0.801 2.162 1.106", "Zr -0.108 0.885 -0.257", "O 0.234 -0.638 1.194", "O -1.116 -0.622 -1.255", "N -2.151 1.243 1.029", "O 2.271 -1.980 -1.818", "O 1.579 0.647 -1.449", "O -0.916 2.426 -1.355", "O 0.914 -3.055 0.412", "H 1.207 1.894 1.940", "H 0.601 -0.389 2.053", "H -1.132 -1.548 -0.982", "H -2.996 1.064 0.478", "H -2.233 2.201 1.379", "H 1.804 -2.422 -1.075", "H 2.360 1.196 -1.293", "H 2.041 -1.024 -1.706", "H -1.676 2.995 -1.174", "H 0.094 -3.516 0.182", "H 0.624 -2.151 0.747", "H -2.202 0.630 1.846"], "saddle 1": ["O -1.025 1.921 -2.542", "Zr -0.236 0.630 -1.205", "O 0.036 1.635 0.619", "O -0.174 -1.152 -2.182", "N 1.502 -1.223 0.506", "O -1.263 -1.955 1.148", "O -2.107 0.157 -0.369", "O -0.877 0.405 2.857", "O 1.745 1.071 -1.597", "H -0.443 2.465 -3.092", "H 0.917 2.005 0.775", "H 0.150 -1.999 -1.849", "H 1.830 -2.183 0.368", "H 2.088 -0.634 -0.092", "H -1.731 -1.278 0.595", "H -2.499 0.736 0.299", "H -0.328 -1.787 0.895", "H -0.533 0.899 2.065", "H -1.077 -0.477 2.486", "H 2.292 1.733 -1.154", "H 1.733 -0.971 1.470"], "the products' complex": ["O -3.216 -1.119 -0.047", "Zr -1.269 -0.534 0.256", "O -0.445 -2.364 -0.212", "O -1.068 0.262 -1.655", "N 2.613 -1.080 -1.330", "O 1.000 -0.009 0.555", "O -1.525 1.529 0.805", "O -1.389 -0.928 2.291", "O 0.760 2.753 0.363", "H -3.624 -1.024 -0.918", "H 0.492 -2.601 -0.217", "H -1.103 1.205 -1.861", "H 3.403 -0.482 -1.584", "H 2.078 -1.240 -2.188", "H 1.130 0.965 0.516", "H -1.760 1.679 1.732", "H 1.622 -0.406 -0.146", "H -1.543 -0.287 2.997", "H -0.164 2.396 0.554", "H 1.002 3.269 1.146", "H 3.006 -1.984 -1.058"]}, "run_times": ["search by a learned potential (OrbMol-v2) plus a model of solvation, 7 runs (10 to 21 atoms): 28 to 1,416 s each on 16 vCPUs (AMD EPYC, Intel Xeon).", "convergence of saddles, with the descents to their ends, by B3LYP-D4 in C-PCM water, in PySCF (21 atoms): 400 s on 8 vCPUs (AMD EPYC).", "relaxation of the lowest candidates by B3LYP-D4 in C-PCM water, in PySCF, 2 runs (21 atoms): 262 to 270 s each on 8 vCPUs (AMD EPYC).", "vibrations by B3LYP-D4 in C-PCM water, in PySCF, 3 runs (21 atoms): 367 to 522 s each on 16 vCPUs (AMD EPYC).", "def2-TZVPD single points in PySCF, in four functionals in SMD water, and in ωB97M-V also in C-PCM and a vacuum, 8 runs (3 to 21 atoms): 14 to 569 s each on 4 vCPUs (AMD EPYC, Intel Xeon).", "search by a learned potential (OrbMol-v2) plus a model of solvation, 4 runs (3 to 10 atoms): 10 to 228 s each on 4 vCPUs (AMD EPYC).", "relaxation of the lowest candidates by B3LYP-D4 in C-PCM water, in PySCF, 5 runs (3 to 11 atoms): 17 to 136 s each on 4 vCPUs (AMD EPYC, Intel Xeon).", "vibrations by B3LYP-D4 in C-PCM water, in PySCF, 5 runs (3 to 11 atoms): 7 to 144 s each on 4 vCPUs (AMD EPYC)."]}